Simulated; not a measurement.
{"reaction": "SnH3(OSiMe3) → SnH2 + SiMe3(OH)", "what": "Reductive elimination of H–OSiMe3 from trihydrido(trimethylsiloxo)tin, in the gas", "ligands": {"OSiMe3": "trimethylsiloxo"}, "about": "Each species is calculated as one uncharged molecule in vacuum, in its lowest form found, whatever its form in a real solid, liquid or vapour. Molecules are chosen to fill series, and some have never been made.", "series": ["Reductive elimination of H–OSiMe3 from MH3(OSiMe3), in the gas", "Reductive elimination of H–X from SnH3X, in the gas"], "method": {"program": "The DFT code, in Gaussian basis sets, with all electrons and scalar relativity (X2C).", "structures": "Shapes, conformers and spins were searched with the learned potential OrbMol-v2. The lowest few of each spin were then relaxed in PBE0-D3(BJ), which also gave the harmonic vibrations. That used x2c-TZVPPall on C and H, and the energies' basis on other atoms.", "energies": "Single points on those structures, each with a search for lower electronic states, in x2c-TZVPPall (quadruple zeta from K on) with added diffuse functions, and with no counterpoise correction. Open shells are unrestricted, and so is a singlet where that lowers it. Each species has the spin that is lowest in ωB97M-V, which is the main method. ωB97M(2) is a double hybrid.", "CCSD(T)": "On restricted Hartree–Fock orbitals, in x2c-TZVPPall, plus MP2's change on going to x2c-QZVPPall with added diffuse functions. Hf to Hg instead have cc-pwCVTZ-PP and cc-pwCVQZ-PP, with core potentials. The valence is correlated, with any shells just under it, and the rest is frozen. It isn't extrapolated to a complete basis.", "thermal_terms": "An ideal gas at 1 bar, of rigid rotors with PBE0-D3(BJ)'s unscaled harmonic vibrations. The entropy of modes under about 100 cm⁻¹ is damped by Grimme's formula. Only one conformer counts, so entropies and free energies of floppy molecules are rough. All the methods share these terms, and the spin–orbit shift.", "charges_and_bond_orders": "Intrinsic charges and spin populations come from the DFT code's own form of intrinsic atomic orbitals, and bond orders are Wiberg–Mayer indices in similar orbitals.", "spin_orbit_coupling": "Its shift is that of self-consistent two-component PBE0, in a triple-zeta basis with spin–orbit core potentials on heavy atoms. A light degenerate radical has its first-order lowering instead, and a free F, Cl or Br atom has its hydride's shift plus that lowering (an atom's from the DFT code's built-in PBE atom)."}, "check_against_measurements": "This reaction counts as unchecked, as the check had too few cases like it. On 16 measured enthalpies of reductive elimination (of H2, CH4, SiH4 or a halogen, mostly from groups 13 and 14), ωB97M-V is off by a mean of 11 kJ/mol (3.7%), and passes the marks that were set beforehand.", "check_of_the_search": "Of 139 random reactions that were searched again, with 2.5 times the effort and other random starts, 0 of 263 species and 2 of 32 saddles came out over 4 kJ/mol lower. The largest fall in a barrier was 41 kJ/mol (13%). The reaction enthalpies moved by a mean of 0.1 kJ/mol (0.04%). That leaves out 1 whose repeat hadn't ended.", "products_less_reactants": {"enthalpy_at_298_K_kJ_per_mol": {"ωB97M-V": 108.9, "PBE0-D3(BJ)": 109.0, "r²SCAN-D4": 119.2, "ωB97M(2)": 114.6, "CCSD(T)": 107.2}, "agreement": "The 5 values agree on its sign. They span 12 kJ/mol, or 11% of ωB97M-V's.", "its_parts_kJ_per_mol": {"ωB97M-V electronic energy": 110.2, "spin–orbit shift": -1.3, "PBE0-D3(BJ) zero-point energy": -2.4, "heating to 298 K": 2.4}, "PBE0-D3(BJ)_entropy_at_298_K_J_per_mol_K": 148, "ωB97M-V_Gibbs_energy_at_1_bar_kJ_per_mol": {"298 K": 65, "500 K": 33, "700 K": 1}, "D3(BJ)_dispersion's_part_of_PBE0's_value_kJ_per_mol": 10.0}, "barrier": {"path": "One step, in the reactant's spin, in which a hydrogen moves from the centre to the ligand, which leaves. No other mechanism was searched, and one may be faster.", "search": "It's the lowest found in 24 tries with the learned potential OrbMol-v2, refined in PBE0-D3(BJ). Only the potential's own saddle, which lies close by, was followed downhill to both sides.", "check_against_measurements": "This reaction counts as unchecked, as the check had too few cases like it. A check on 9 measured activation energies (of β-hydride elimination from alkyls of B, Al and Ga, and of the decay of SiH4, Si2H6 and GeH4) missed its marks, as only 5 gave a saddle in PBE0. With ωB97M-V added for such saddles, 9 of the same cases give one, and ωB97M-V is off by a mean of 10 kJ/mol (6.3%), and most on Si2H6, whose saddle lies under its products. Its changes between like molecules are 83% off, and too few are clear for a verdict.", "from_the_separate_reactants_to_the_saddle_without_tunnelling": {"enthalpy_at_298_K_kJ_per_mol": {"ωB97M-V": 210.1, "PBE0-D3(BJ)": 195.6, "r²SCAN-D4": 187.2, "ωB97M(2)": 209.8, "CCSD(T)": 204.2}, "agreement": "The 5 values agree on its sign. They span 23 kJ/mol, or 11% of ωB97M-V's.", "its_parts_kJ_per_mol": {"ωB97M-V electronic energy": 217.5, "spin–orbit shift": -0.3, "PBE0-D3(BJ) zero-point energy": -6.5, "heating to 298 K": -0.6}, "PBE0-D3(BJ)_entropy_at_298_K_J_per_mol_K": -7, "ωB97M-V_Gibbs_energy_at_1_bar_kJ_per_mol": {"298 K": 212, "500 K": 213, "700 K": 214}, "D3(BJ)_dispersion's_part_of_PBE0's_value_kJ_per_mol": -0.6}, "saddle_in_PBE0-D3(BJ)": {"imaginary_wavenumber_cm⁻¹": 1443, "breaking": [{"bond": "Sn–H", "length_Å": 1.771, "order": 0.71}, {"bond": "Sn–O", "length_Å": 2.149, "order": 0.64}], "forming": [{"bond": "O–H", "length_Å": 1.451, "order": 0.24}], "moving_hydrogen's_intrinsic_charge_e": 0.15, "centre's_intrinsic_charge_e": 0.58, "atoms_Å": "Sn 0.000 0.000 0.000; H -1.068 -0.422 -1.293; H -0.468 1.144 1.268; H 1.574 -0.206 -0.669; C -3.072 2.493 -0.084; Si -1.355 3.161 -0.407; C -1.058 3.285 -2.248; C -1.146 4.823 0.416; O -0.220 2.125 0.228; H -3.217 1.521 -0.563; H -3.833 3.171 -0.478; H -3.256 2.374 0.986; H -1.144 2.308 -2.729; H -1.790 3.948 -2.717; H -0.062 3.680 -2.458; H -0.141 5.216 0.247; H -1.865 5.548 0.027; H -1.298 4.744 1.495"}}, "rates": {"method": "Transition-state theory for this one path, with no tunnelling or recrossing. It's capped where the step or its reverse would outrun the collisions of hard spheres 5 Å across. It's the forward rate alone, in the high-pressure limit, so a small molecule at a reactor's pressure can be far slower, and a surface far faster. The rates aren't checked against measurements, and an error of 10 kJ/mol changes one 8-fold at 300 °C. The methods share their entropies, whose error can be tenfold too, and isn't in the spread.", "200 °C": {"log10_of_the_rate_per_s": {"ωB97M-V": -10.5, "PBE0-D3(BJ)": -8.9, "r²SCAN-D4": -8.0, "ωB97M(2)": -10.5, "CCSD(T)": -9.8}, "spread_across_methods_in_powers_of_ten": 2.5, "in_ωB97M-V": {"set_by": "the saddle", "ΔH_kJ_per_mol": 209, "log10_of_the_prefactor_of_exp(−ΔH/RT)_per_s": 12.6}}, "300 °C": {"log10_of_the_rate_per_s": {"ωB97M-V": -6.4, "PBE0-D3(BJ)": -5.0, "r²SCAN-D4": -4.3, "ωB97M(2)": -6.3, "CCSD(T)": -5.8}, "spread_across_methods_in_powers_of_ten": 2.1, "in_ωB97M-V": {"set_by": "the saddle", "ΔH_kJ_per_mol": 209, "log10_of_the_prefactor_of_exp(−ΔH/RT)_per_s": 12.7}}, "400 °C": {"log10_of_the_rate_per_s": {"ωB97M-V": -3.4, "PBE0-D3(BJ)": -2.3, "r²SCAN-D4": -1.7, "ωB97M(2)": -3.4, "CCSD(T)": -3.0}, "spread_across_methods_in_powers_of_ten": 1.8, "in_ωB97M-V": {"set_by": "the saddle", "ΔH_kJ_per_mol": 208, "log10_of_the_prefactor_of_exp(−ΔH/RT)_per_s": 12.7}}}, "species": [{"species": "SnH3(OSiMe3)", "name": "trihydrido(trimethylsiloxo)tin", "formula": "C3H12OSiSn", "spin": "singlet", "starts_relaxed": {"by the learned potential": 24, "by DFT, until clearly higher": 3}, "in_PBE0-D3(BJ)": {"bonds_to_the_centre": [{"ligand": "H", "count": 3, "distances_Å": {"Sn–H": 1.71}, "bond_order": 0.92, "relaxed_force_constant_N_per_m": 219, "ligand's_intrinsic_charge_e": -0.16}, {"ligand": "OSiMe3", "count": 1, "distances_Å": {"Sn–O": 1.957}, "bond_order": 0.72, "relaxed_force_constant_N_per_m": 325, "ligand's_intrinsic_charge_e": -0.51}], "angles_degrees": {"H–Sn–H": [112, 113], "H–Sn–O": [105, 107, 108]}, "centre's_charge_e": {"intrinsic": 0.95, "Bader": 1.7}, "dipole_moment_D": 1.17, "highest_filled_level_eV": -7.69, "orbital_gap_eV": 7.16, "zero_point_energy_kJ_per_mol": 354.7, "entropy_at_298_K_J_per_mol_K": 452, "strongest_harmonic_infrared_bands_[cm⁻¹,km/mol]": [[695, 356], [855, 223], [979, 483], [1942, 242], [1968, 136]], "atoms_Å": "Sn 0.000 0.000 0.000; H 0.190 -0.804 -1.497; H -1.624 0.059 0.507; H 1.039 -0.634 1.198; C 3.296 1.515 -0.866; Si 1.778 2.609 -0.986; C 1.391 2.925 -2.788; C 2.080 4.225 -0.102; O 0.500 1.874 -0.264; H 4.166 2.003 -1.312; H 3.151 0.567 -1.392; H 3.540 1.288 0.175; H 1.206 1.990 -3.322; H 0.501 3.550 -2.889; H 2.219 3.436 -3.286; H 2.322 4.055 0.949; H 1.190 4.857 -0.143; H 2.907 4.776 -0.556"}}, {"species": "SnH2", "name": "tin dihydride", "formula": "H2Sn", "spin": "singlet", "spins_tried": ["singlet", "triplet"], "starts_relaxed": {"by the learned potential": 18, "by DFT, until clearly higher": 6}, "in_PBE0-D3(BJ)": {"bonds_to_the_centre": [{"ligand": "H", "count": 2, "distances_Å": {"Sn–H": 1.774}, "bond_order": 0.97, "relaxed_force_constant_N_per_m": 176, "ligand's_intrinsic_charge_e": -0.16}], "angles_degrees": {"H–Sn–H": [91]}, "centre's_charge_e": {"intrinsic": 0.32, "Bader": 0.84}, "dipole_moment_D": 0.67, "highest_filled_level_eV": -6.62, "orbital_gap_eV": 3.63, "zero_point_energy_kJ_per_mol": 25.4, "entropy_at_298_K_J_per_mol_K": 230, "strongest_harmonic_infrared_bands_[cm⁻¹,km/mol]": [[786, 76], [1730, 846]], "atoms_Å": "Sn 0.000 0.000 0.000; H 1.169 0.105 -1.330; H 1.075 -1.102 0.882"}}, {"species": "SiMe3(OH)", "name": "trimethylsilanol", "formula": "C3H10OSi", "smiles": "C[Si](C)(C)O", "spin": "singlet"}], "run_times": ["search over shapes, conformers and spins, with the learned potential OrbMol-v2, 3 runs (3 to 18 atoms): 14 to 114 s each on 4 vCPUs (AMD EPYC).", "PBE0-D3(BJ) relaxations and vibrations, in the DFT code (18 atoms): 312 s on 8 vCPUs (AMD EPYC).", "single points in four functionals, with PBE0's charges and bond orders, in the DFT code, 2 runs (18 atoms): 120 to 127 s each on 8 vCPUs (AMD EPYC).", "PBE0-D3(BJ) relaxations and vibrations, in the DFT code, 2 runs (3 to 15 atoms): 38 to 84 s each on 4 vCPUs (AMD EPYC).", "single points in four functionals, with PBE0's charges and bond orders, in the DFT code, 2 runs (3 to 15 atoms): 17 to 85 s each on 4 vCPUs (AMD EPYC).", "PBE0 single points without and with spin–orbit coupling, in the DFT code, 2 runs (18 atoms): 15 s each on 8 vCPUs (AMD EPYC).", "CCSD(T) in a triple-zeta basis, and MP2 in a quadruple-zeta one, in the DFT code, 3 runs (15 to 18 atoms): 52 to 268 s each on 16 vCPUs (AMD EPYC).", "PBE0 single points without and with spin–orbit coupling, in the DFT code, 2 runs (3 to 15 atoms): 4 to 6 s each on 4 vCPUs (AMD EPYC).", "CCSD(T) in a triple-zeta basis, and MP2 in a quadruple-zeta one, in the DFT code (3 atoms): 6 s on 4 vCPUs (AMD EPYC).", "search for the saddle point, with the learned potential OrbMol-v2 (18 atoms): 455 s on 4 vCPUs (AMD EPYC).", "PBE0-D3(BJ) saddle search and vibrations, in the DFT code (18 atoms): 137 s on 8 vCPUs (AMD EPYC)."]}